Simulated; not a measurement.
{"reaction": "TaCl2(NMe2)3 → TaCl2(NMe2)2 + NMe2", "what": "Loss of NMe2 from dichlorotris(dimethylamido)tantalum as a radical, in the gas", "ligands": {"NMe2": "dimethylamido"}, "about": "Each species is calculated as one uncharged molecule in vacuum, in its lowest form found, whatever its form in a real solid, liquid or vapour. Molecules are chosen to fill series, and some have never been made.", "series": ["Loss of X from TaCl2X3 as a radical, in the gas", "Loss of NMe2 from Ta(NMe2)ₙCl₅₋ₙ as a radical, in the gas"], "method": {"program": "The DFT code, in Gaussian basis sets, with all electrons and scalar relativity (X2C).", "structures": "Shapes, conformers and spins were searched with the learned potential OrbMol-v2. The lowest few of each spin were then relaxed in PBE0-D3(BJ), which also gave the harmonic vibrations. That used x2c-TZVPPall on C and H, and the energies' basis on other atoms.", "energies": "Single points on those structures, each with a search for lower electronic states, in x2c-TZVPPall (quadruple zeta from K on) with added diffuse functions, and with no counterpoise correction. Open shells are unrestricted, and so is a singlet where that lowers it. Each species has the spin that is lowest in ωB97M-V, which is the main method. ωB97M(2) is a double hybrid. Its second-order term can fail badly for a partly filled d shell, above all in the first row.", "CCSD(T)": "On restricted Hartree–Fock orbitals, in x2c-TZVPPall, plus MP2's change on going to x2c-QZVPPall with added diffuse functions. Hf to Hg instead have cc-pwCVTZ-PP and cc-pwCVQZ-PP, with core potentials. The valence is correlated, with any shells just under it, and the rest is frozen. It isn't extrapolated to a complete basis.", "thermal_terms": "An ideal gas at 1 bar, of rigid rotors with PBE0-D3(BJ)'s unscaled harmonic vibrations. The entropy of modes under about 100 cm⁻¹ is damped by Grimme's formula. Only one conformer counts, so entropies and free energies of floppy molecules are rough. All the methods share these terms, and the spin–orbit shift.", "charges_and_bond_orders": "Intrinsic charges and spin populations come from the DFT code's own form of intrinsic atomic orbitals, and bond orders are Wiberg–Mayer indices in similar orbitals.", "spin_orbit_coupling": "Its shift is that of self-consistent two-component PBE0, in a triple-zeta basis with spin–orbit core potentials on heavy atoms. A light degenerate radical has its first-order lowering instead, and a free F, Cl or Br atom has its hydride's shift plus that lowering (an atom's from the DFT code's built-in PBE atom)."}, "check_against_measurements": "This reaction counts as unchecked, as the check had too few cases like it. On 30 measured transition metals' bond enthalpies (nearly all to F, Cl or methyl, and none of them to Zr or Hf), ωB97M-V is off by a mean of 18 kJ/mol (4.8%), and passes the marks that were set beforehand.", "check_of_the_search": "Of 139 random reactions that were searched again, with 2.5 times the effort and other random starts, 0 of 263 species and 2 of 32 saddles came out over 4 kJ/mol lower. The largest fall in a barrier was 41 kJ/mol (13%). The reaction enthalpies moved by a mean of 0.1 kJ/mol (0.04%). That leaves out 1 whose repeat hadn't ended.", "products_less_reactants": {"enthalpy_at_298_K_kJ_per_mol": {"ωB97M-V": 277.6, "PBE0-D3(BJ)": 269.1, "r²SCAN-D4": 268.4, "ωB97M(2)": 297.8, "CCSD(T)": 297.1}, "agreement": "The 5 values agree on its sign. They span 29 kJ/mol, or 11% of ωB97M-V's.", "its_parts_kJ_per_mol": {"ωB97M-V electronic energy": 291.1, "spin–orbit shift": -0.5, "PBE0-D3(BJ) zero-point energy": -15.7, "heating to 298 K": 2.7}, "PBE0-D3(BJ)_entropy_at_298_K_J_per_mol_K": 192, "ωB97M-V_Gibbs_energy_at_1_bar_kJ_per_mol": {"298 K": 220, "500 K": 182, "700 K": 145}, "D3(BJ)_dispersion's_part_of_PBE0's_value_kJ_per_mol": 27.6}, "the_broken_bond_in_PBE0-D3(BJ)": {"ligand": "NMe2", "distances_Å": {"Ta–N": 2.005}, "bond_order": 0.98, "relaxed_force_constant_N_per_m": 317, "ligand's_intrinsic_charge_e": -0.23, "ligand's_Bader_charge_e": -0.46, "electronic_energy_to_part_the_unrelaxed_fragments_kJ_per_mol": 388, "their_relaxation_afterwards_kJ_per_mol": {"the rest": -104, "the ligand": -2}}, "ceilings_on_the_rate": {"method": "A rough ceiling, as no path was searched: the equilibrium constant, times the rate at which the two products would rejoin if every collision of hard spheres 5 Å across did so, and at most kT/h. A barrier to rejoining, a change of spin or the need to line up makes the real rate lower, perhaps by powers of ten. It's the forward rate alone, in the high-pressure limit, so a small molecule at a reactor's pressure can be far slower, and a surface far faster. The rates aren't checked against measurements, and an error of 10 kJ/mol changes one 8-fold at 300 °C. The methods share their entropies, whose error can be tenfold too, and isn't in the spread.", "200 °C": {"log10_of_the_rate_per_s": {"ωB97M-V": -10.9, "PBE0-D3(BJ)": -9.9, "r²SCAN-D4": -9.9, "ωB97M(2)": -13.1, "CCSD(T)": -13.0}, "spread_across_methods_in_powers_of_ten": 3.2, "in_ωB97M-V": {"set_by": "the products' parting", "ΔH_kJ_per_mol": 276, "log10_of_the_prefactor_of_exp(−ΔH/RT)_per_s": 19.6}}, "300 °C": {"log10_of_the_rate_per_s": {"ωB97M-V": -5.6, "PBE0-D3(BJ)": -4.8, "r²SCAN-D4": -4.8, "ωB97M(2)": -7.5, "CCSD(T)": -7.4}, "spread_across_methods_in_powers_of_ten": 2.7, "in_ωB97M-V": {"set_by": "the products' parting", "ΔH_kJ_per_mol": 275, "log10_of_the_prefactor_of_exp(−ΔH/RT)_per_s": 19.4}}, "400 °C": {"log10_of_the_rate_per_s": {"ωB97M-V": -1.9, "PBE0-D3(BJ)": -1.3, "r²SCAN-D4": -1.2, "ωB97M(2)": -3.5, "CCSD(T)": -3.5}, "spread_across_methods_in_powers_of_ten": 2.3, "in_ωB97M-V": {"set_by": "the products' parting", "ΔH_kJ_per_mol": 274, "log10_of_the_prefactor_of_exp(−ΔH/RT)_per_s": 19.3}}}, "species": [{"species": "TaCl2(NMe2)3", "name": "dichlorotris(dimethylamido)tantalum", "formula": "C6H18Cl2N3Ta", "spin": "singlet", "starts_relaxed": {"by the learned potential": 32, "by DFT, until clearly higher": 2}, "in_PBE0-D3(BJ)": {"bonds_to_the_centre": [{"ligand": "Cl", "count": 1, "distances_Å": {"Ta–Cl": 2.428}, "bond_order": 0.66, "relaxed_force_constant_N_per_m": 151, "ligand's_intrinsic_charge_e": -0.51}, {"ligand": "Cl", "count": 1, "distances_Å": {"Ta–Cl": 2.346}, "bond_order": 0.84, "relaxed_force_constant_N_per_m": 200, "ligand's_intrinsic_charge_e": -0.41}, {"ligand": "NMe2", "count": 2, "distances_Å": {"Ta–N": 1.942}, "bond_order": 1.13, "relaxed_force_constant_N_per_m": 370, "ligand's_intrinsic_charge_e": -0.14}, {"ligand": "NMe2", "count": 1, "distances_Å": {"Ta–N": 2.005}, "bond_order": 0.98, "relaxed_force_constant_N_per_m": 317, "ligand's_intrinsic_charge_e": -0.23}], "angles_degrees": {"Cl–Ta–Cl": [87], "Cl–Ta–N": [90, 91, 93, 118, 123, 177], "N–Ta–N": [89, 90, 119]}, "centre's_charge_e": {"intrinsic": 1.44, "Bader": 2.63}, "dipole_moment_D": 5.45, "highest_filled_level_eV": -6.58, "orbital_gap_eV": 5.34, "zero_point_energy_kJ_per_mol": 654.1, "entropy_at_298_K_J_per_mol_K": 588, "strongest_harmonic_infrared_bands_[cm⁻¹,km/mol]": [[989, 324], [1301, 71], [2993, 179], [3005, 271], [3054, 64]], "atoms_Å": "Ta 0.000 0.000 0.000; Cl -2.032 -0.976 -0.904; Cl -0.855 2.093 -0.626; C 0.485 -1.737 2.458; N -0.345 -0.813 1.730; C -1.626 -0.562 2.356; H 1.456 -1.844 1.976; H 0.015 -2.726 2.509; H 0.652 -1.392 3.486; H -2.185 0.204 1.816; H -2.241 -1.470 2.359; H -1.488 -0.221 3.389; C 0.755 -1.011 -2.668; N 1.132 -0.947 -1.268; C 2.358 -1.656 -0.992; H -0.111 -0.383 -2.871; H 1.586 -0.673 -3.298; H 0.491 -2.036 -2.953; H 2.669 -1.494 0.039; H 2.234 -2.732 -1.157; H 3.164 -1.309 -1.651; C 1.764 1.381 2.126; N 1.619 0.894 0.774; C 2.599 1.535 -0.077; H 1.589 2.464 2.173; H 2.781 1.201 2.500; H 1.054 0.898 2.794; H 2.416 2.616 -0.133; H 2.558 1.139 -1.090; H 3.614 1.390 0.317"}}, {"species": "TaCl2(NMe2)2", "name": "dichlorobis(dimethylamido)tantalum", "formula": "C4H12Cl2N2Ta", "spin": "doublet", "⟨S²⟩_in_ωB97M-V": 0.753, "starts_relaxed": {"by the learned potential": 32, "by DFT, until clearly higher": 2}, "in_PBE0-D3(BJ)": {"bonds_to_the_centre": [{"ligand": "Cl", "count": 2, "distances_Å": {"Ta–Cl": 2.33}, "bond_order": 0.85, "relaxed_force_constant_N_per_m": 220, "ligand's_intrinsic_charge_e": -0.43}, {"ligand": "NMe2", "count": 2, "distances_Å": {"Ta–N": 1.932}, "bond_order": 1.16, "relaxed_force_constant_N_per_m": 406, "ligand's_intrinsic_charge_e": -0.16}], "angles_degrees": {"Cl–Ta–Cl": [127], "Cl–Ta–N": [102], "N–Ta–N": [124]}, "centre's_charge_e": {"intrinsic": 1.16, "Bader": 2.21}, "centre's_intrinsic_spin_population": 0.98, "dipole_moment_D": 3.17, "highest_filled_level_eV": -4.77, "orbital_gap_eV": 3.68, "zero_point_energy_kJ_per_mol": 435.6, "entropy_at_298_K_J_per_mol_K": 501, "strongest_harmonic_infrared_bands_[cm⁻¹,km/mol]": [[370, 108], [971, 169], [1306, 71], [2999, 242], [3070, 113]], "atoms_Å": "Ta 0.000 0.000 0.000; Cl 0.628 1.971 -1.073; Cl -1.805 -0.317 1.439; C 2.514 -1.352 1.199; N 1.509 -0.323 1.163; C 1.659 0.675 2.205; H 2.490 -1.892 2.153; H 3.518 -0.928 1.077; H 2.348 -2.071 0.397; H 0.870 1.434 2.134; H 2.618 1.197 2.119; H 1.585 0.223 3.200; C 0.118 -2.342 -2.019; N -0.466 -1.139 -1.490; C -1.634 -0.688 -2.221; H 0.440 -2.200 -3.058; H -0.600 -3.171 -1.999; H 0.989 -2.631 -1.430; H -2.042 0.229 -1.777; H -1.387 -0.460 -3.264; H -2.431 -1.439 -2.198"}}, {"species": "NMe2", "name": "dimethylaminyl radical", "formula": "C2H6N", "smiles": "C[N]C", "spin": "doublet", "⟨S²⟩_in_ωB97M-V": 0.754}], "run_times": ["search over shapes, conformers and spins, with the learned potential OrbMol-v2, 3 runs (9 to 30 atoms): 11 to 305 s each on 4 vCPUs (AMD EPYC).", "PBE0-D3(BJ) relaxations and vibrations, in the DFT code (30 atoms): 1,062 s on 16 vCPUs (AMD EPYC).", "single points in four functionals, with PBE0's charges and bond orders, in the DFT code (30 atoms): 218 s on 16 vCPUs (AMD EPYC).", "PBE0-D3(BJ) relaxations and vibrations, in the DFT code (21 atoms): 2,805 s on 8 vCPUs (AMD EPYC).", "single points in four functionals, with PBE0's charges and bond orders, in the DFT code (21 atoms): 670 s on 8 vCPUs (AMD EPYC).", "PBE0-D3(BJ) relaxations and vibrations, in the DFT code (9 atoms): 16 s on 4 vCPUs (AMD EPYC).", "single points in four functionals, with PBE0's charges and bond orders, in the DFT code (9 atoms): 31 s on 4 vCPUs (AMD EPYC).", "PBE0 single points without and with spin–orbit coupling, in the DFT code (30 atoms): 32 s on 16 vCPUs (AMD EPYC).", "CCSD(T) in a triple-zeta basis, and MP2 in a quadruple-zeta one, in the DFT code, 2 runs (21 to 30 atoms): 79 to 87 s each on one H200.", "PBE0 single points without and with spin–orbit coupling, in the DFT code (21 atoms): 173 s on 8 vCPUs (AMD EPYC).", "PBE0 single points without and with spin–orbit coupling, in the DFT code (9 atoms): 23 s on 4 vCPUs (AMD EPYC).", "CCSD(T) in a triple-zeta basis, and MP2 in a quadruple-zeta one, in the DFT code (9 atoms): 28 s on 8 vCPUs (AMD EPYC).", "PBE0-D3(BJ) single points of the two unrelaxed fragments, in the DFT code (21 atoms): 38 s on 8 vCPUs (AMD EPYC)."]}